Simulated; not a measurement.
{"formula": "FePt3", "space_group": "C2/m", "property": "Bader charges", "method": {"name": "r²SCAN, with Bader's analysis of the density", "program": "our DFT code", "known_error": "In our tests on over 100 crystals, our DFT code's and VASP's mean charges of an element differed by 0.01 e in the median, and by about 0.3 e at most, in perchlorates, where our DFT code's match a calculation with all the electrons."}, "notes": ["Sites are numbered by element in the order of the structure's list, and are given only where an element's atoms differ by 0.05 e or more.", "A Bader charge is not an oxidation state: in a salt it's usually smaller, and in an alloy it also counts how the atoms share the space.", "Our own script averages the atoms' charges, and gives any maximum of the density on a bond between two like atoms of a non-metal or metalloid to those atoms.", "Electrons between the atoms, as in an electride, count as an atom's unless the density has a maximum there.", "The values leave out spin–orbit coupling.", "The remaining notes are on the crystal's structure and ground state.", "r²SCAN puts the magnetic metals Cr, Fe and Co too low in energy beside many of their compounds, so one that has been made can seem unstable, most of all where that element is among its competing phases.", "r²SCAN can give a metal moments that are too large, or that the real one lacks, and can choose the wrong order."], "caution": "The crystal's structure or ground state is in some doubt; see the notes after the results.", "values": {"mean_charges_e": {"Fe": 0.9, "Pt": -0.3}, "charges_of_unlike_sites_e": {"Pt1": -0.36, "Pt2": -0.27}, "mean_basin_volumes_Å3": {"Fe": 10.0, "Pt": 16.3}}, "structure": {"cell": {"a": 9.185, "b": 2.749, "c": 4.747, "beta": 101.19}, "sites": [["Fe", "2a", 0, 0, 0], ["Pt", "2d", 0, 0.5, 0.5], ["Pt", "4i", 0.2572, 0, 0.7563]], "relaxed_in": "r²SCAN", "starting_structure": "a calculated one from the Alexandria database"}, "ground_state": {"method": "r²SCAN", "program": "our DFT code", "energy_above_hull_meV_per_atom": 88, "magnetic_order": "antiferromagnetic", "kind_of_order_is_decided_in_this_method": false}, "notes_on_the_results": {"notes": ["The remaining notes are on the crystal's structure and ground state.", "The crystal lies 88 meV per atom above another structure of this formula, a measured one (COD 9013737) in space group Pm-3m.", "The magnetic order is undecided, since the lowest states are too close to rank with confidence."]}, "run_times": {"this_property": ["Our DFT code, r²SCAN single point with Bader charges (8 atoms, 1,728 k-points, spin-polarised): 47 s on 16 vCPUs (AMD EPYC)."]}}